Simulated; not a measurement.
{"formula": "Au2Sb", "space_group": "Cmcm", "property": "plasma frequency and Fermi velocity", "method": {"name": "r²SCAN", "program": "The DFT code and BoltzTraP2 26.3.1", "known_error": "In our tests on 28 metals, its plasma frequencies missed the measured ones by 13% in the median and were mostly too high, most of all in the magnets Fe and FeSn, at 1.7 and 2.6 times the measured."}, "notes": ["BoltzTraP2 interpolated the bands from 1734 irreducible k-points. The sums over the Fermi surface are at 300 K, without spin–orbit coupling. The plasma frequency is Drude's, unscreened. All electrons are taken to have one mean free path λ, which isn't calculated. Correlations that make electrons heavier are left out."], "values": {"plasma_frequency_eV": 7.24, "rms_fermi_velocity_1e5_m_per_s": 10.5, "resistivity_times_mean_free_path_1e-16_ohm_m2": 10.7, "lowest_plasma_frequency_eV": 6.86, "highest_plasma_frequency_eV": 7.82, "resistivity_times_mean_free_path_along_best_axis_1e-16_ohm_m2": 9.56, "resistivity_times_mean_free_path_along_worst_axis_1e-16_ohm_m2": 12.2}, "structure": {"cell": {"a": 4.039, "b": 11.746, "c": 5.569}, "sites": [["Au", "4c", 0, -0.0044, 0.25], ["Au", "4c", 0, 0.66, 0.25], ["Sb", "4c", 0, 0.334, 0.25]], "relaxed_in": "r²SCAN", "starting_structure": "a calculated one from the Alexandria database"}, "ground_state": {"method": "r²SCAN", "program": "dft", "energy_above_hull_meV_per_atom": 46, "magnetic_order": "none"}, "notes_on_the_results": {"notes": ["The plasma frequency is 7.82 eV along a, 7.00 along c and 6.86 along b, with a root mean square of 7.24. On their own k-mesh, these sums have 0.40 states per eV and atom at the Fermi level.", "The resistivity times λ is 9.56 × 10⁻¹⁶ Ω m² along a, 10.7 along c and 12.2 along b, with a harmonic mean of 10.7.", "The remaining notes are on the crystal's structure and ground state.", "Another structure of this formula, one from Alexandria in space group Pnma, lies 6 meV per atom below the crystal."]}, "run_times": {"this_property": ["r²SCAN single point with band energies (6 atoms, 320 k-points, bands at 108 k-points): 37 s on 4 vCPUs (Intel Xeon).", "r²SCAN single point with band energies, 7 runs (6 atoms, 320 k-points): from 11 s (bands at 662 k-points) to 18 s (bands at 320 k-points) on 16 vCPUs (Intel Xeon), summing to 1.7 min.", "BoltzTraP2, band interpolation and Boltzmann transport, 4 runs (6 atoms, 6 bands): from 8 s (108 irreducible k-points) to 23 s (1,734 irreducible k-points) on 4 vCPUs (AMD EPYC), summing to 56 s.", "Together these used 33 vCPU-minutes."]}}